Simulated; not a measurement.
{"property": "capture of carriers at a defect's level", "host": "4H-SiC", "formula": "SiC", "space_group": "P6_3mc", "defect": "As on a site of Si next to P on a site of C", "symbol": "As_Si–P_C", "level": "(+1/0)", "lies_on": "the hexagonal site of C and the quasi-cubic site of Si", "series": ["Capture at the levels of As_Si–P_C in 4H-SiC", "Capture at the (+1/0) level of As_Si in 4H-SiC, alone and with a neighbouring defect", "Capture at the (+1/0) level of P_C in 4H-SiC, alone and with a neighbouring defect"], "method": "Every value is calculated by DFT, and not measured, in our plane-wave PAW DFT code. Each is under its method's name: the screened hybrid HSE06; DD-r²SCAN, which is r²SCAN with a share of 1/ε∞ = 0.151 of unscreened exact exchange; the middle-range hybrid HISS; or plain r²SCAN, whose gap is too narrow. The cell has 160 sites, on r²SCAN's lattice, with a shifted 2×2×2 k-mesh and smooth cutoffs centred on 390 eV (HSE06, DD-r²SCAN, HISS and r²SCAN). Each charge's start came from a search of many sites, shapes and spins in r²SCAN and HSE06, on an earlier build. HSE06 relaxed those starts. To find two states that a downhill path joins, one charge's structure is then given the other charge and relaxed. Each method relaxed both states at those spins, and followed each along the line through the minima, with closed shells kept unpolarised. Lower electronic states were searched for at both minima's structures, and not at the other points. The points take a looser SCF tolerance than the default, which moved a test's energy by under 0.2 meV. Where the carrier leaves its orbital on the defect, the difference of the two curves is extended as a straight line. Levels have Kumagai and Oba's correction (Phys. Rev. B 89, 195205), and count from that method's own band edges. The ions beyond the cell are added, as a second vibration that a point charge displaces, to the relaxation energies, Huang–Rhys factors, light, barriers and cross-sections. Cross-sections follow Alkauskas, Yan and Van de Walle (Phys. Rev. B 90, 075202), on each method's anharmonic curves. All take HSE06's electron–phonon coupling with the bands within 26 meV of the edge, uncorrected for the cell's charge, and a point charge's Sommerfeld factor at HSE06's harmonic mean mass. That analysis is by our own code. There is no spin–orbit coupling, dispersion term, vibrational entropy or narrowing of the gap by vibrations.", "lab_check": {"result": "This kind missed most of the marks that were set before it was compared with measurements. Only its levels passed. The figures are HSE06's, mostly for Si, Ge and GaN, and no gate oxide or silicon nitride was checked.", "levels": "Passed in HSE06 and DD-r²SCAN, and missed in the other two. 55 of 57 were found, and missed by 0.13 eV on average (10% of the gap), and by up to 0.67. DD-r²SCAN's missed by 0.13, HISS's by 0.18 and r²SCAN's by 0.28. Differences within a host missed by 0.14 eV, which is 90% of their mean size, though those over 0.2 eV had the right sign in 93% of pairs. The only three in oxides (Ga₂O₃ and ZnO) were all about 0.4 eV too shallow (34 to 71% of their depth). HSE06's gaps of GaN and AlN are 8% too narrow, and the other hybrids' 5 to 16% too wide. Oxides' gaps may be further off.", "relaxation_energies": "Missed. 20 were too large by 0.17 eV on average (53% of the measured mean), as an offset and not a factor, and the other hybrids' were larger still. In GaN about 0.07 eV of that comes from how the measured ones are defined. Changes within a host were good to 28%, and those over 0.1 eV had the right sign in 96% of pairs. Ten phonon energies were 37% too low, largely as they leave out the ions beyond the cell.", "light": "Missed. All 16 energies were too low, by 0.45 eV on average (17%; DD-r²SCAN's missed by 12% and HISS's by 11%) and by up to 1.3 in ZnO, though changes over 0.2 eV within a host all had the right sign. Ten widths in GaN were within 11% on average, but their order was unreliable.", "cross_sections": "Missed badly. 30 of 44 got a value. The 16 that release under three times their relaxation energy were off by a median factor of 10, and by up to 10⁵. The other 14 were off by a median factor of about 6,000, and by up to 10¹⁰ or more, nearly all too low, as were all 7 at attractive centres.", "barriers": "Missed. The cross-sections' own had a value for only 11, which missed by 0.02 eV on average, or as much as their size. Of the 16 classical barriers on the curves, 8 were under 0.1 eV, and the rest were 0.12 to 2.3 eV. So a high barrier or a small cross-section here doesn't show that the real capture is slow."}, "known_error": "A random sample, of 69 levels of 25 defects, was repeated in HSE06 in a cell about twice as large, at one k-point. In gaps over 2 eV the levels moved by 0.3% of the gap on average, the relaxation energies by 1.5% of their mean and the barriers by 5% of theirs. In narrower gaps those were 1.3%, 7% and 27%, the last mostly in a few cases. Cross-sections typically moved under twofold, but at worst by over 10⁵ (in Ge). By the later, fuller set of those repeats, about one in nine distances between the minima, and one in seven Huang–Rhys factors, moved by 10% or more. Searching 26 crossings in all coordinates changed their barriers by about 20% of their mean, and lowered 5 by over 0.1 eV. In a small cell, VASP's HSE06 repeated 172 sums of the two relaxation energies to 0.3% of their mean in the wider gaps, and to 0.5% in the narrower. In one more it ended in another electronic state, and was 55% higher. A barrier that rests on an extended curve is rough. Searching 61 defects again, with three times the random moves, found a lower state at 7 of their 183 stable charges (4%).", "definitions": "Q is the mass-weighted distance along the straight line from the higher charge's minimum (x = 0) to the lower's (x = 1). A charge's relaxation energy is its energy at the other's structure above its own minimum. Its phonon energy is from the cell's curvature along Q about that minimum, and its Huang–Rhys factor counts the phonons in its relaxation. A barrier on the curves is the least classical energy at which the two states meet, with the carrier at its band's edge. Tunnelling or a crossing off the line can make a real activation energy far lower, and a repulsive centre's field adds to it. Marcus's is (released − λ)²/4λ, for the mean relaxation energy λ, where the two are within twofold. A capture is inverted if it releases more than the final charge's relaxation energy. Light's energies are vertical ones, between the level and that band's edge. They're given where they lie in the gap and both charges keep the carrier on the defect, and don't show that it glows. A width is at half height, for a Gaussian. It takes one vibration along the line for all those in the cell, and so is narrower than they would give wherever soft and stiff ones both take part. A cross-section is for direct capture by many phonons alone, into one final structure, and is the coefficient over √(3kT/m), with the density-of-states mass. It leaves out capture through excited or hydrogen-like states, other vibrations, Auger capture and light, so a real one can be far larger. The carrier is taken to be in its band, though many oxides trap holes by themselves. A host's atom between the sites, with an empty site beside it, has sometimes just swung aside by about 1 Å, with its bonds whole. A small v is a vacancy.", "notes_with_values_in_HSE06_unless_they_name_another_method": ["Some of these results are doubtful; see the notes after them."], "band_gap_eV": {"HSE06": 3.14, "DD-r²SCAN": 3.5, "HISS": 3.68, "r²SCAN": 2.61}, "level_above_valence_band_eV": {"HSE06": 2.47, "DD-r²SCAN": 2.64, "HISS": 2.86, "r²SCAN": 2.07}, "distance_between_the_minima_u½Å": {"HSE06": 2.24, "DD-r²SCAN": 2.18, "HISS": 2.29, "r²SCAN": 2.14}, "longest_move_of_an_atom_Å": {"HSE06": 0.24, "DD-r²SCAN": 0.24, "HISS": 0.25, "r²SCAN": 0.23}, "part_of_each_relaxation_energy_from_ions_beyond_the_cell_eV": 0.09, "states": [{"charge": 1, "net_spin_μB": 1, "structure_in_HSE06": "One P lies on a 4-fold site of C, with 3 Si at 2.15 to 2.16 Å and 1 As at 2.28 Å. One As lies 0.45 Å from a 4-fold site of Si, with 3 C at 1.92 Å and 1 P at 2.28 Å. Those two atoms are 2.28 Å apart.", "relaxation_energy_eV": {"HSE06": 0.7, "DD-r²SCAN": 0.72, "HISS": 0.81, "r²SCAN": 0.64}, "phonon_energy_meV": {"HSE06": 31, "DD-r²SCAN": 33, "HISS": 34, "r²SCAN": 30}, "Huang_Rhys_factor": {"HSE06": 21.0, "DD-r²SCAN": 20.0, "HISS": 22.0, "r²SCAN": 19.0}}, {"charge": 0, "net_spin_μB": 0, "structure_in_HSE06": "One P lies on a 4-fold site of C, with 3 Si at 2.14 to 2.15 Å and 1 As at 2.46 Å. One As lies 0.70 Å from a 4-fold site of Si, with 3 C at 1.93 Å, 1 P at 2.46 Å and 3 Si at 2.55 to 2.57 Å. Those two atoms are 2.46 Å apart.", "relaxation_energy_eV": {"HSE06": 0.56, "DD-r²SCAN": 0.6, "HISS": 0.67, "r²SCAN": 0.49}, "phonon_energy_meV": {"HSE06": 33, "DD-r²SCAN": 34, "HISS": 35, "r²SCAN": 32}, "Huang_Rhys_factor": {"HSE06": 15.0, "DD-r²SCAN": 16.0, "HISS": 18.0, "r²SCAN": 13.0}}], "electron_capture": {"reaction": "As_Si–P_C(+1) + e⁻ → As_Si–P_C(0)", "centre": "attractive", "energy_released_eV": {"HSE06": 0.67, "DD-r²SCAN": 0.86, "HISS": 0.82, "r²SCAN": 0.54}, "barrier_rests_on_an_extended_curve_in": "HSE06, DD-r²SCAN, HISS and r²SCAN", "barrier_on_the_curves_eV": {"HSE06": 0.01, "DD-r²SCAN": 0.05, "HISS": 0.01, "r²SCAN": 0.0}, "Marcus's_barrier_eV": {"HSE06": 0.0, "DD-r²SCAN": 0.02, "HISS": 0.0, "r²SCAN": 0.0}, "emitted_light_eV": {"HSE06": 0.11, "DD-r²SCAN": 0.26, "HISS": 0.15, "r²SCAN": 0.05}, "absorbed_light_that_frees_the_carrier_eV": {"HSE06": 1.37, "DD-r²SCAN": 1.59, "HISS": 1.63, "r²SCAN": 1.18}, "doubts_on_the_cross_section": "A value over 1.2e-13 cm² passes what s-wave scattering allows at 300 K, so it only shows that the capture is very fast.", "direct_multiphonon_cross_section_at_300_K_cm²": {"HSE06": 2.5e-13, "DD-r²SCAN": 1e-13, "HISS": 2.1e-13, "r²SCAN": 2.8e-13}, "its_range_among_the_hybrids_in_decades": 0.4, "in_HSE06": {"coupling_eV_per_u½Å": 0.055, "coupling_taken_at": "As_Si–P_C(0)", "Sommerfeld_factor_at_300_K": 9.5, "coefficient_at_300_K_cm³_per_s": 4.9e-06, "cross_section_cm²": {"150 K": 4.8e-13, "450 K": 1.6e-13}, "its_activation_energy_near_300_K_eV": -0.03}}, "hole_capture": {"reaction": "As_Si–P_C(0) + h⁺ → As_Si–P_C(+1)", "centre": "neutral", "energy_released_eV": {"HSE06": 2.47, "DD-r²SCAN": 2.64, "HISS": 2.86, "r²SCAN": 2.07}, "barrier_on_the_curves_eV": {"HISS": "not found, as too few points count"}, "Marcus's_barrier_eV": {"HSE06": 1.34, "DD-r²SCAN": 1.48, "HISS": 1.52, "r²SCAN": 1.01}, "emitted_light_eV": {"HSE06": 1.77, "DD-r²SCAN": 1.92, "HISS": 2.05, "r²SCAN": 1.43}, "its_width_at_0_K_eV": {"HSE06": 0.41, "DD-r²SCAN": 0.42, "HISS": 0.44, "r²SCAN": 0.4}, "absorbed_light_that_frees_the_carrier_eV": {"HSE06": 3.03, "DD-r²SCAN": 3.24, "HISS": 3.53, "r²SCAN": 2.56}, "doubts_on_the_cross_section": "In HSE06 the capture releases over three times its relaxation energy, where one vibration gives far too little, and other routes usually take over.", "direct_multiphonon_cross_section_at_300_K_cm²": {"HSE06": "under 1e-24", "DD-r²SCAN": "under 1e-24", "r²SCAN": 3.3e-22}, "in_HSE06": {"coupling_eV_per_u½Å": 0.017, "coupling_taken_at": "As_Si–P_C(+1)", "Sommerfeld_factor_at_300_K": 1.0}}, "agreement_between_methods": {"the_level_lies": {"in the gap's upper half": "HSE06, DD-r²SCAN, HISS and r²SCAN"}, "the_lower_barrier_on_the_curves_is": {"the electron's": "HSE06, DD-r²SCAN and r²SCAN"}, "the_electron's_capture_is": {"inverted": "HSE06, DD-r²SCAN, HISS and r²SCAN"}, "the_hole's_capture_is": {"inverted": "HSE06, DD-r²SCAN, HISS and r²SCAN"}, "range_of_λ_among_the_hybrids_as_percent_of_its_mean": 16}, "atoms_in_HSE06": {"orbital_that_takes_the_carrier": "By Löwdin's projections at x = 0.5 and one k-point, which can make like atoms differ, it has 26% on As1 (mostly p), 11% on P1 (mostly p), 7% on C3 (mostly p), 6% on C1 (mostly p) and 6% on C2 (mostly p), and 6% on the half of the atoms that is furthest from the defect.", "bonds_and_near_distances_that_change_most_Å_from_+1_to_0": ["Si5–As1 2.766 → 2.555", "Si4–As1 2.762 → 2.558", "Si6–As1 2.770 → 2.568", "P1–As1 2.279 → 2.457", "Si5–C4 1.886 → 1.909", "C3–Si7 1.881 → 1.859"], "columns": "atom | place at x = 0, in Å from the defect's middle | move to x = 1, in Å | moments at x = 0 and 1, in μB | Bader charges likewise", "nearest_atoms": ["P1 | 0.00 -1.07 -0.38 | 0.00 0.06 0.02 | 0.05 0.00 | -1.71 -1.87", "As1 | 0.00 1.07 0.38 | 0.00 0.23 0.09 | 0.23 0.00 | 1.07 0.80", "C3 | 0.00 0.64 2.25 | 0.00 -0.03 0.02 | 0.06 0.00 | -2.39 -2.44", "Si1 | 1.75 -2.12 0.32 | -0.04 0.00 -0.02 | 0.01 0.00 | 2.81 2.80", "Si2 | -1.75 -2.12 0.31 | 0.04 0.00 -0.02 | 0.01 0.00 | 2.81 2.80", "Si3 | 0.00 -1.12 -2.55 | 0.00 -0.01 0.04 | 0.01 0.00 | 2.80 2.79", "Si4 | -1.55 3.36 0.23 | 0.02 -0.02 0.01 | 0.05 0.00 | 2.86 2.85", "Si5 | 0.00 2.46 2.77 | 0.00 0.00 -0.03 | 0.05 0.00 | 2.85 2.83", "Si6 | 1.55 3.36 0.23 | -0.02 -0.01 0.01 | 0.04 0.00 | 2.86 2.85", "Si7 | 1.57 -0.26 2.78 | -0.01 -0.01 -0.01 | 0.02 0.00 | 2.87 2.87", "C4 | 0.00 2.44 4.66 | 0.00 0.00 -0.01 | 0.01 0.00 | -2.86 -2.86"]}, "curves_in_HSE06": {"columns": "x | Q in u½Å | the cell's energy in eV above its own minimum, of As_Si–P_C(+1) | of As_Si–P_C(0). Brackets mark a point that the curve leaves out, as one charge's electrons are changing their state there or before it, and a dash one that wasn't obtained.", "points": ["-2.29 | -5.13 | 2.617 | –", "-1.14 | -2.54 | 0.419 | (1.057)", "-0.49 | -1.09 | 0.119 | (0.797)", "0.00 | 0.00 | 0.000 | 0.473", "0.25 | 0.56 | 0.037 | 0.295", "0.50 | 1.12 | 0.149 | 0.143", "0.75 | 1.68 | 0.340 | 0.038", "1.00 | 2.24 | 0.609 | 0.000", "1.48 | 3.32 | 1.352 | 0.169", "1.90 | 4.25 | 2.215 | 0.622", "2.32 | 5.19 | 3.310 | 1.415", "2.75 | 6.15 | (4.699) | 2.612"]}, "host_crystal": {"primitive_cell_Å": ["3.0779 0.0000 0.0000", "-1.5390 2.6655 0.0000", "0.0000 0.0000 10.0772"], "supercell_matrix": [[0, 4, 0], [2, -1, -1], [-5, -2, 0]], "nearest_image_Å": 12.3, "means_over_directions_in_r²SCAN": {"optical_permittivity": 6.64, "static_permittivity": 10.0, "mean_longitudinal_optical_phonon_meV": 121}, "masses_of_one_band_and_valley_in_HSE06": {"electron": {"density_of_states": 0.35, "harmonic_mean": 0.34}, "hole": {"density_of_states": 1.6, "harmonic_mean": 0.68}}}, "notes_on_the_results": {"notes_with_values_in_HSE06_unless_they_name_another_method": ["As_Si–P_C(+1) is never the lowest charge (a negative U), by at least 0.06 eV: +2 and 0 are equal at 2.53 eV from the valence band's edge, though their lowest states and its own aren't all on one kind of site.", "The search for starts, in HSE06 or r²SCAN, met a state well under its own lowest As_Si–P_C(+1), at this charge or another, in which the host had rearranged further or another defect had formed. That state wasn't taken as a start.", "The search for starts, in HSE06 or r²SCAN, met a state well under its own lowest As_Si–P_C(0), at this charge or another, in which the host had rearranged further or another defect had formed. That state wasn't taken as a start."]}, "run_times": ["HSE06 relaxation and search for lower electronic states in our DFT code, 3 runs (160 atoms): 22 to 29 s each on one H100.", "HSE06 in our DFT code: both charges' relaxations, the points of both curves, and the searches for lower electronic states (160 atoms): 164 s on one H100.", "HSE06 relaxation of the perfect supercell, and band edges in the primitive cell, in our DFT code (160 atoms): 12 s on one H200.", "HSE06 electron–phonon couplings with the band edges in our DFT code (160 atoms): 114 s on one H100.", "DD-r²SCAN in our DFT code: both charges' relaxations, the points of both curves, and the searches for lower electronic states (160 atoms): 222 s on one H100.", "DD-r²SCAN relaxation of the perfect supercell, and band edges in the primitive cell, in our DFT code (160 atoms): 15 s on one H100.", "HISS in our DFT code: both charges' relaxations, the points of both curves, and the searches for lower electronic states (160 atoms): 210 s on one H100.", "HISS relaxation of the perfect supercell, and band edges in the primitive cell, in our DFT code (160 atoms): 33 s on one H200.", "r²SCAN in our DFT code: both charges' relaxations, the points of both curves, and the searches for lower electronic states (160 atoms): 833 s on 32 vCPUs (Intel Xeon 6975P-C).", "r²SCAN relaxation of the perfect supercell, and band edges in the primitive cell, in our DFT code (160 atoms): 17 s on 32 vCPUs (AMD EPYC)."]}